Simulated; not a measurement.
{"material": "amorphous Ge₀.₈Ba₀.₂O₁.₈ on GaN", "family": "amorphous insulators on GaN and silicon carbide", "design": {"channel": "GaN", "host": "Ge", "guest": "Ba", "share": 0.2, "nitrogen": 0}, "what": "one cell of amorphous Ge₀.₈Ba₀.₂O₁.₈", "formula": "Ba8Ge32O72", "method": "Quenched from the melt with the learned potential PET-MAD, which also gave the vibrations, and relaxed with its cell in r²SCAN (our DFT code). The gap with vibrations is from one snapshot, so its difference from the gap at rest is noisy. A gap is at Γ. It passes over one filled level for every 20 anions, and up to as many empty ones that are spread over fewer than ten atoms. The optical permittivity is from r²SCAN in VASP.", "check_against_measurements": {"summary": "Barriers for holes were compared with 18 photoemission values from three groups, mostly of simple oxides on GaN. A change of insulator within one group's values was 0.63 eV off, against 1.03 eV for predicting no change, but among the metal oxides alone it was hardly better than predicting no change. Barriers for electrons failed the same check (1.6 eV off, no better than no change), and oxynitrides, the interface's own dipole and the other properties are unchecked.", "properties": {"barrier for holes": {"bar": "missed, with an error in a change of 0.63 eV, where 0.5 was allowed and predicting no change gives 1.03", "least_change_taken_as_resolved": "0.65 eV"}}, "failed": {"barrier for electrons": "an error in a change of 1.63 eV, against a bar of 0.50 and 1.60 for predicting no change"}}, "known_limit": "Against 12 measured cases on GaN and SiC, ten of this method's conduction edges were within about 0.8 eV, as often high as low. MgO's was about 3 eV too low, and that of an oxide of Al and Ti 1.5 eV too high. So a change in the barrier for electrons between insulators was no better than predicting none.", "caveats": ["By our own rule, a cell is partly crystallised if its cations' strongest Bragg peak is over half a perfect crystal's. Glassy ones have 0.15 to 0.4 of it, and some lie between.", "The hybrid's gaps of these glasses can miss those of real films by about 2 eV either way. Silica's is 9.9 eV against a measured 8.9 (Afanas'ev and Stesmans, 2000), and MgO's barriers on GaN are 2.3 eV for holes and 0.1 for electrons, against a measured 1.2 and 2.8 (Supardan and colleagues, 2019)."], "quench_ps": 13.8, "partly_crystallised": false, "density_g_cm3": 4.05, "optical_permittivity_zz": 2.741, "gap_ev": {"r2scan": 3.176, "hse06": 4.299, "dielectric_dependent_pbe0": 6.216, "dielectric_dependent_pbe0_with_vibrations": 6.07}, "cations": {"Ba": {"anions_around": 6.125, "median_bond_angstrom": 2.802}, "Ge": {"anions_around": 4.031, "median_bond_angstrom": 1.761}}, "largest_force_left_ev_angstrom": 0.042, "structure_from_learned_potential": {"lattice_angstrom": [[12.321, 0.0, 0.0], [0.0, 12.321, 0.0], [0.0, 0.0, 12.321]], "sites_fractional": [["O", 0.8551, 0.405, 0.6389], ["O", 0.5577, 0.8821, 0.2372], ["O", 0.094, 0.6209, 0.1973], ["Ge", 0.0371, 0.5172, 0.1187], ["O", 0.0248, 0.2684, 0.3568], ["Ge", 0.5165, 0.4063, 0.0383], ["Ge", 0.5018, 0.2076, 0.1728], ["O", 0.6796, 0.8091, 0.7071], ["Ge", 0.775, 0.1423, 0.5272], ["O", 0.708, 0.2516, 0.5893], ["O", 0.7301, 0.5445, 0.0527], ["O", 0.9914, 0.4155, 0.2068], ["O", 0.6785, 0.6886, 0.8775], ["O", 0.4419, 0.4314, 0.7506], ["O", 0.3428, 0.2092, 0.8569], ["Ge", 0.5407, 0.3479, 0.7926], ["Ge", 0.3385, 0.236, 0.9951], ["Ge", 0.7266, 0.4634, 0.6536], ["O", 0.4739, 0.92, 0.5304], ["Ge", 0.9481, 0.4647, 0.5515], ["O", 0.2915, 0.9062, 0.6776], ["Ba", 0.0351, 0.1188, 0.1705], ["Ge", 0.7085, 0.1777, 0.2913], ["Ge", 0.1535, 0.8834, 0.6885], ["O", 0.8347, 0.7627, 0.0537], ["O", 0.242, 0.7054, 0.3207], ["O", 0.7722, 0.1858, 0.8251], ["O", 0.1317, 0.1406, 0.5154], ["Ge", 0.354, 0.9728, 0.5653], ["O", 0.4725, 0.7533, 0.8553], ["O", 0.208, 0.3571, 0.2496], ["O", 0.5894, 0.3112, 0.1278], ["Ba", 0.3041, 0.5571, 0.1528], ["O", 0.5305, 0.5248, 0.9512], ["O", 0.3971, 0.7661, 0.1027], ["O", 0.5917, 0.1143, 0.2307], ["Ge", 0.0839, 0.3911, 0.3127], ["O", 0.4981, 0.4499, 0.3789], ["Ba", 0.9446, 0.0692, 0.7757], ["O", 0.1255, 0.1541, 0.7637], ["O", 0.5085, 0.5041, 0.1516], ["Ba", 0.2617, 0.913, 0.2426], ["O", 0.9363, 0.5588, 0.0319], ["O", 0.8873, 0.7428, 0.8219], ["O", 0.2011, 0.2333, 0.0351], ["Ge", 0.6062, 0.8084, 0.8351], ["Ge", 0.0139, 0.7085, 0.575], ["Ge", 0.6854, 0.1762, 0.7174], ["Ba", 0.7032, 0.9574, 0.0774], ["O", 0.2556, 0.9589, 0.4588], ["O", 0.6135, 0.7248, 0.0838], ["O", 0.2802, 0.3101, 0.6573], ["Ge", 0.1446, 0.8854, 0.953], ["O", 0.1761, 0.3612, 0.8453], ["Ge", 0.2283, 0.2425, 0.7727], ["Ge", 0.8344, 0.6299, 0.1032], ["O", 0.0462, 0.3602, 0.553], ["O", 0.0156, 0.5713, 0.6146], ["O", 0.9156, 0.159, 0.5395], ["O", 0.6745, 0.404, 0.77], ["O", 0.4887, 0.2785, 0.5294], ["O", 0.7415, 0.6911, 0.4285], ["O", 0.5512, 0.2119, 0.7415], ["O", 0.127, 0.7452, 0.6569], ["Ge", 0.9174, 0.8121, 0.9433], ["Ba", 0.7842, 0.3152, 0.9928], ["O", 0.067, 0.9458, 0.5919], ["O", 0.7603, 0.5983, 0.6753], ["O", 0.3763, 0.3693, 0.0378], ["O", 0.8898, 0.9484, 0.9484], ["O", 0.8047, 0.1751, 0.1913], ["Ge", 0.0295, 0.2327, 0.4959], ["O", 0.9874, 0.2788, 0.9858], ["Ba", 0.2785, 0.5374, 0.7652], ["O", 0.4196, 0.2672, 0.2697], ["Ge", 0.7993, 0.7275, 0.7113], ["O", 0.8901, 0.7721, 0.6065], ["O", 0.1135, 0.5061, 0.3912], ["Ge", 0.3695, 0.75, 0.9558], ["O", 0.5626, 0.3173, 0.931], ["O", 0.1376, 0.4597, 0.0363], ["O", 0.8869, 0.4961, 0.4259], ["O", 0.2338, 0.1235, 0.2603], ["Ge", 0.3531, 0.2429, 0.5545], ["O", 0.102, 0.9208, 0.8163], ["O", 0.0342, 0.7153, 0.4329], ["Ge", 0.119, 0.0048, 0.4684], ["O", 0.3537, 0.1108, 0.6027], ["Ge", 0.5611, 0.5296, 0.2811], ["O", 0.5083, 0.6635, 0.2894], ["O", 0.0603, 0.9845, 0.3457], ["O", 0.2782, 0.2809, 0.4403], ["O", 0.7414, 0.0852, 0.4018], ["O", 0.6998, 0.5078, 0.2879], ["Ge", 0.2834, 0.2439, 0.3034], ["Ge", 0.7962, 0.5883, 0.3589], ["Ge", 0.1211, 0.644, 0.3426], ["Ge", 0.6265, 0.6193, 0.9876], ["O", 0.1388, 0.9694, 0.063], ["Ba", 0.6456, 0.8662, 0.4573], ["O", 0.4229, 0.1472, 0.0696], ["O", 0.6207, 0.9253, 0.9041], ["O", 0.6686, 0.2906, 0.3702], ["O", 0.7349, 0.057, 0.6379], ["O", 0.0533, 0.775, 0.9716], ["Ge", 0.5189, 0.7615, 0.1842], ["Ge", 0.5784, 0.3609, 0.4584], ["O", 0.3054, 0.6274, 0.9509], ["O", 0.8684, 0.6325, 0.2397], ["Ge", 0.1144, 0.3308, 0.9715], ["O", 0.2815, 0.8562, 0.9266], ["O", 0.6456, 0.4597, 0.5371]]}, "structure_after_r2scan": {"lattice_angstrom": [[12.673, -0.117, -0.122], [-0.117, 12.348, -0.326], [-0.122, -0.326, 11.998]], "sites_fractional": [["O", 0.8576, 0.4082, 0.6421], ["O", 0.5786, 0.8813, 0.2533], ["O", 0.0885, 0.6198, 0.1909], ["Ge", 0.0329, 0.5115, 0.11], ["O", 0.0253, 0.2697, 0.3488], ["Ge", 0.5135, 0.406, 0.0392], ["Ge", 0.495, 0.2087, 0.1699], ["O", 0.6798, 0.8071, 0.7113], ["Ge", 0.7811, 0.1425, 0.5216], ["O", 0.719, 0.2493, 0.594], ["O", 0.7279, 0.5413, 0.0465], ["O", 0.9932, 0.4078, 0.1953], ["O", 0.6725, 0.6825, 0.8767], ["O", 0.4594, 0.416, 0.7351], ["O", 0.3416, 0.2013, 0.8468], ["Ge", 0.5546, 0.3413, 0.7894], ["Ge", 0.334, 0.2328, 0.9885], ["Ge", 0.732, 0.4619, 0.6596], ["O", 0.4576, 0.9192, 0.5194], ["Ge", 0.9429, 0.4704, 0.5527], ["O", 0.2853, 0.9231, 0.6798], ["Ba", 0.0349, 0.1082, 0.1633], ["Ge", 0.698, 0.1812, 0.2866], ["Ge", 0.151, 0.8977, 0.6862], ["O", 0.8432, 0.758, 0.0625], ["O", 0.2333, 0.707, 0.3246], ["O", 0.7785, 0.1816, 0.8305], ["O", 0.13, 0.1525, 0.5112], ["Ge", 0.3465, 0.9782, 0.5627], ["O", 0.4755, 0.7599, 0.8611], ["O", 0.2064, 0.3584, 0.2464], ["O", 0.579, 0.3154, 0.135], ["Ba", 0.3, 0.5579, 0.1556], ["O", 0.5252, 0.5221, 0.9506], ["O", 0.4065, 0.7743, 0.1119], ["O", 0.5812, 0.1159, 0.2261], ["Ge", 0.0837, 0.3906, 0.306], ["O", 0.4974, 0.4575, 0.3849], ["Ba", 0.952, 0.0757, 0.7974], ["O", 0.1327, 0.1373, 0.7487], ["O", 0.5004, 0.5078, 0.155], ["Ba", 0.2599, 0.9121, 0.2445], ["O", 0.9291, 0.5453, 0.0246], ["O", 0.8809, 0.7501, 0.8303], ["O", 0.2009, 0.2303, 0.0289], ["Ge", 0.6102, 0.8058, 0.8439], ["Ge", 0.0075, 0.7163, 0.5742], ["Ge", 0.6957, 0.1703, 0.7168], ["Ba", 0.7177, 0.9537, 0.1029], ["O", 0.2435, 0.9647, 0.4583], ["O", 0.6164, 0.7193, 0.0924], ["O", 0.2812, 0.3115, 0.6563], ["Ge", 0.1494, 0.8788, 0.9541], ["O", 0.1761, 0.3488, 0.8376], ["Ge", 0.2299, 0.231, 0.761], ["Ge", 0.8352, 0.6234, 0.0995], ["O", 0.0409, 0.3694, 0.5517], ["O", 0.008, 0.5824, 0.6164], ["O", 0.918, 0.1598, 0.5267], ["O", 0.6841, 0.4047, 0.7782], ["O", 0.4904, 0.2766, 0.5239], ["O", 0.7446, 0.699, 0.4289], ["O", 0.5649, 0.2025, 0.7391], ["O", 0.123, 0.7595, 0.6489], ["Ge", 0.9238, 0.8145, 0.9567], ["Ba", 0.7863, 0.3143, 0.0047], ["O", 0.0628, 0.9575, 0.592], ["O", 0.7667, 0.5991, 0.6739], ["O", 0.3762, 0.3682, 0.0285], ["O", 0.9053, 0.9517, 0.9777], ["O", 0.7889, 0.1767, 0.1828], ["Ge", 0.0278, 0.2389, 0.4914], ["O", 0.9905, 0.2607, 0.9685], ["Ba", 0.2992, 0.5155, 0.768], ["O", 0.4133, 0.2667, 0.2696], ["Ge", 0.7993, 0.7314, 0.7121], ["O", 0.8887, 0.78, 0.6116], ["O", 0.1069, 0.5104, 0.3879], ["Ge", 0.3751, 0.751, 0.9611], ["O", 0.5692, 0.318, 0.9325], ["O", 0.1317, 0.4544, 0.0271], ["O", 0.8777, 0.4956, 0.4262], ["O", 0.2277, 0.1236, 0.2569], ["Ge", 0.3573, 0.2485, 0.5507], ["O", 0.104, 0.9232, 0.8221], ["O", 0.0229, 0.7162, 0.4277], ["Ge", 0.1122, 0.0133, 0.4675], ["O", 0.3551, 0.1184, 0.5982], ["Ge", 0.5582, 0.5361, 0.2873], ["O", 0.5096, 0.6704, 0.3005], ["O", 0.0537, 0.9877, 0.3405], ["O", 0.2804, 0.2895, 0.4395], ["O", 0.7366, 0.0885, 0.3913], ["O", 0.692, 0.5113, 0.2885], ["Ge", 0.2794, 0.2464, 0.2985], ["Ge", 0.794, 0.59, 0.3606], ["Ge", 0.1137, 0.6467, 0.3408], ["Ge", 0.6241, 0.6146, 0.9874], ["O", 0.1477, 0.9652, 0.0692], ["Ba", 0.6388, 0.8671, 0.4745], ["O", 0.4158, 0.1464, 0.062], ["O", 0.6359, 0.9212, 0.9205], ["O", 0.6637, 0.2954, 0.3699], ["O", 0.7421, 0.053, 0.6275], ["O", 0.0559, 0.7719, 0.9726], ["Ge", 0.5266, 0.7645, 0.1941], ["Ge", 0.5739, 0.3647, 0.4576], ["O", 0.3153, 0.6257, 0.9548], ["O", 0.8688, 0.619, 0.2395], ["Ge", 0.1129, 0.3201, 0.9626], ["O", 0.2822, 0.8481, 0.931], ["O", 0.6461, 0.4578, 0.5446]]}, "run_times": ["r²SCAN and HSE06 on the channel's crystal in our DFT code (4 atoms): 11 s on 16 vCPUs (Intel Xeon).", "melt, quench and vibrations of the glass with PET-MAD, 6 runs (112 atoms): 1,061 to 2,265 s each on 4 vCPUs (AMD EPYC, Intel Xeon).", "r²SCAN relaxation of the glass in our DFT code, 6 runs (112 atoms): 229 to 1,703 s each on 16 vCPUs (Intel Xeon).", "levels of the glass in our DFT code, once with HSE06 and twice with dielectric-dependent PBE0, 6 runs (112 atoms): 592 to 1,079 s each on 16 vCPUs (Intel Xeon).", "melt and quench of the insulator on the channel with PET-MAD, 10 runs (289 atoms): 813 to 1,792 s each on 16 vCPUs (AMD EPYC, Intel Xeon).", "r²SCAN relaxation of the stack in our DFT code, 10 runs (379 atoms): 456 to 1,455 s each on 16 vCPUs (Intel Xeon)."]}